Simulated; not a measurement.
{"formula": "BaLa2PtO5", "space_group": "P4/mbm", "property": "point defect", "of": {"defect": "La on Ba's site"}, "method": {"name": "r²SCAN supercell at one k-point, searched from several starting structures in PBEsol, relaxed in VASP, given its energies by single points in our DFT code, corrected for its size, and set against HSE06's band edges", "program": "VASP 6.6.1 for the supercells' structures, with our DFT code for their energies, our DFT code for the band edges and the permittivity, and pydefect 0.10.1 for the correction", "known_error": "This sort of defect wasn't checked systematically, but donors' levels deeper than 0.1 eV were 0.4 eV from measured ones on average, and anion vacancies' 0.6 eV; formation energies were 0.5 eV off for Schottky and Frenkel pairs, nearly all in halides, and a like calculation of neutral oxygen vacancies was 0.8 eV off. All those tests but the oxygen vacancies' had VASP's energies for the supercells, and not our DFT code's. The cells weren't relaxed again in our DFT code, which would usually change the energies only slightly. A capture's relaxation and emission peak are more sensitive to that."}, "notes": ["Charges from +1 to −1 were calculated, in a supercell of 72 atoms whose images lie 11.4 Å apart. There, at one mean-value k-point, away from Γ, VASP relaxed eleven defect structures with PBEsol, and then, with r²SCAN, the best at each charge that the defect held. A relaxation stops, often at its first step in the second functional, once it is predicted to gain under 4 meV more in the first or 8 meV in the second, and that gain is counted. One that runs out of steps may have up to 50 meV left. The size correction (after Kumagai and Oba) uses a static permittivity of 27 to 31 by axis.", "O₂ is taken as no richer than at 1000 K and 1 bar, and all else is at 0 K.", "The remaining notes are on the crystal's structure and ground state.", "In our tests on compounds of Rh, Ir, Pd, Pt or Au with oxygen or a halogen, the gap in r²SCAN was typically 30 to 50% narrower than HSE06's, which may itself be too wide.", "With spin–orbit coupling a gap in r²SCAN is usually too narrow, so it needn't be nearer the real one than the gap without."], "caution": "Some of these results are doubtful; see the notes after them.", "structure": {"cell": {"a": 6.908, "c": 5.945}, "sites": [["Ba", "2a", 0, 0, 0], ["La", "4h", 0.1753, 0.6753, 0.5], ["Pt", "2d", 0, 0.5, 0], ["O", "2b", 0, 0, 0.5], ["O", "8k", 0.3586, 0.8586, 0.2464]], "relaxed_in": "r²SCAN", "starting_structure": "a measured one from the Crystallography Open Database"}, "values": {"host_band_gap_eV": 3.67, "stable_charges": [1, 0, -1], "transition_levels": [{"charges": "+1/0", "above_valence_band_eV": 2.89, "below_conduction_band_eV": 0.78, "kind": "electron localised at the defect"}, {"charges": "0/-1", "above_valence_band_eV": 3.03, "below_conduction_band_eV": 0.64}], "formation_energy_with_fermi_level_at_valence_band_top_eV": {"+1": 0.03, "0": 2.92, "-1": 5.95}, "formation_energy_with_fermi_level_in_mid_gap_eV": 1.87, "growth_for_these_energies": {"favours_the_defect": "most", "chemical_potentials_from_elements_at_0_K_eV": {"La": -6.83, "Ba": -4.54}, "in_equilibrium_with": ["elemental Pt", "solid La₄PtO₇ (structure by analogy)", "solid La₂O₃ from the Materials Project"]}, "opposite_growth": {"chemical_potentials_from_elements_at_0_K_eV": {"La": -7.12, "Ba": -4.22}, "in_equilibrium_with": ["solid Ba₅Pt₂O₉ from the Materials Project", "solid Ba₄PtO₆ from the Materials Project"], "adds_to_formation_energy_eV": 0.61}, "unpaired_electrons": {"+1": 0, "0": 1, "-1": 0}, "capture_of_a_carrier": {"charge_before": 0, "captures": "hole", "zero_phonon_line_eV": 2.89, "relaxation_energy_eV": 1.1, "mean_phonon_energy_meV": 66, "huang_rhys_factor": 16.8, "classical_barrier_to_nonradiative_capture_eV": 0.73, "emission_peak_if_radiative_eV": 1.79, "emission_width_at_300_K_eV": 0.68}}, "ground_state": {"method": "r²SCAN", "program": "our DFT code", "energy_above_hull_meV_per_atom": 0, "magnetic_order": "none"}, "notes_on_the_results": {"notes": ["Aligned by the mean electrostatic potential, HSE06's valence-band top lies 0.78 eV below r²SCAN's, and its conduction-band bottom 0.19 eV above r²SCAN's, whose gap is 2.70 eV with the supercell's settings. These values leave out spin–orbit coupling, which narrows the ground state's gap by 0.14 eV. Unless it is said below, a deep level stays put while those edges move, so its depth changes by that edge's shift.", "The formation energies and levels are from single points in our DFT code with r²SCAN, at the same k-point, on the structures that VASP relaxed: the perfect cell's and the defect's at charges of +1, 0 and −1, and also as the trapped electron distorts it. The elements' energies are our DFT code's too, as the chemical potentials are. The structures, the spins, the orbitals that decide which states count and the relaxation that follows a capture are VASP's. So are r²SCAN's own gap and band edges above, and the energy by which the perfect crystal traps a carrier, which therefore compares only roughly with the energies here.", "At the level (+1/0) the electron is localised on a single Pt (one with 4 O neighbours). Its energy is taken from the orbital that it fills, in the distorted cell with that orbital empty, since r²SCAN would spread it out, and moves with the conduction-band bottom from r²SCAN to HSE06.", "At a charge of +1, it has 5 O at 2.39 to 2.61 Å and 4 Pt at 3.43 Å, where Ba had 10 O at 2.97 to 3.04 Å and 4 Pt at 3.45 Å (of which 5 O are now 3.29 to 3.53 Å away), and lies 0.5 Å off the site. At a charge of −1, it has 6 O at 2.45 to 3.00 Å and 3 Pt at 2.95 to 3.47 Å, where Ba had 10 O at 2.97 to 3.04 Å and 4 Pt at 3.45 Å (of which 1 Pt is now 3.70 Å away and 4 O are now 3.26 to 3.62 Å away), and lies 0.3 Å off the site. At a charge of 0 the defect has the localised electron. 56% of its orbital is on one Pt, with 31% in all on four O nearby. The Pt's 4 bonds to O, of 2.02 Å, lengthen by between 0.10 and 0.15 Å.", "At a charge of 0 the defect can capture a hole from the valence-band top, which frees 2.89 eV. The atoms then move, by 2.6 amu^½ Å in mass-weighted distance, and give 1.10 eV to phonons, so the emission peaks at 1.79 eV. Of that relaxation, 0.24 eV is the correction for the cell's size, mostly for the ions' polarisation beyond it. The motion and its forces are only those within the cell. By the forces that set off that motion, the phonons' mean energy is 66 meV, and so the Huang–Rhys factor is 17. That makes the band 0.63 eV wide at half its height in the cold, and 0.68 eV at 300 K. The two states' parabolas cross 0.73 eV up, which is the classical barrier to capture without light. Any error in HSE06's gap passes into these energies. Stiff modes rule the phonons' mean energy, so the Huang–Rhys factor is a lower bound. The hole is taken from its band's edge, though by this method it first traps itself in this crystal, by 0.37 eV, which would lower the zero-phonon line by as much. In our tests in GaN, this method's emission peaks were 0.15 to 0.9 eV too low.", "Where La has a partly filled d or f shell, its levels are less sure, since r²SCAN misplaces such a shell. Much of the conduction-band bottom lies on La, whose 4f levels r²SCAN misplaces, so the defect's levels are less sure than usual.", "By this method an electron also traps itself in the perfect crystal, by 0.69 eV, so no more than the rest of its depth binds it to the defect.", "By this method, the last electron at a charge of −1 is bound hardly more deeply, if at all, than one that traps itself in the perfect crystal, which gains 0.69 eV with its self-interaction avoided. So it may belong or pass to the host, and that charge may not be stable. The charge 0 is stable by only 0.07 eV, which is within this method's error, so it may not be stable at all. Only the nearest neighbours are listed, so longer bonds may be left out. In such a compound of Pt, HSE06's gap may be too wide as well as too narrow, and the levels' depths err with it. The edges' error also passes into the formation energies of charged states, and of those with a shallow or localised carrier."]}, "run_times": {"this_property": ["Our DFT code, r²SCAN single point, 6 runs: from 10 s (18 atoms, 36 k-points) to 80 s (72 atoms, 1 k-point, spin-polarised) on 4 vCPUs, summing to 4.3 min.", "Our DFT code, HSE06 single point with band energies (18 atoms, 36 k-points, bands at 4 k-points): 2.1 min on 16 vCPUs (AMD EPYC).", "Our DFT code, r²SCAN single point with band energies, 2 runs (18 atoms, 5×5×5 k-mesh): 15 s (bands at 4 k-points) and 19 s (bands at 14 k-points) on 4 vCPUs.", "Our DFT code, r²SCAN DFPT Γ-point phonons, permittivity and Born charges with their ground state (18 atoms, 36 k-points, further k-points of its own for the field's response): 43 s on 16 vCPUs (AMD EPYC).", "pydefect, finite-size charge corrections, 17 runs: 2 to 3 s each on 4 vCPUs (AMD EPYC), summing to 41 s.", "Its runs, timed or not, include those on the perfect crystal, and any on an element, but not those behind its hull of competing phases."]}}